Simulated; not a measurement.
{"formula": "CaCoF5", "space_group": "P2_1/c", "property": "magnetic ground state among collinear orders", "method": {"name": "r²SCAN+U (U = 2.3 eV on Co)", "program": "dft", "known_error": "On oxides and halides with a U in our tests, it told rightly whether a magnet has a net moment or is an antiferromagnet in 158 of 184, missed measured ordered moments by 0.3 μB on average, and gave an order to 10 of 11 that really have none. Its competing phases and elements may have used any of our builds. Put on one zero, their energies agreed within 0.13 meV per atom in nine of ten, but about one magnetic run in fifty ended in another state."}, "notes": ["The moments are spins alone, and a site's is that within a sphere whose radius is about 0.4 of its atom's shortest bond.", "A label such as F1 counts that element's sites, in the structure's order.", "In our tests on five chlorides and bromides, the gap in r²SCAN with a U was up to 1.5 eV too narrow. We have tested no fluoride, whose gap may be several eV too narrow."], "caution": "Some of these results are doubtful; see the notes after them.", "structure": {"cell": {"a": 5.488, "b": 9.962, "c": 7.569, "beta": 109.88}, "sites": [["Ca", "4e", 0.0322, 0.0212, 0.2576], ["Co", "4e", 0.3911, 0.2467, 0.5993], ["F", "4e", 0.1016, 0.1215, 0.555], ["F", "4e", 0.143, 0.114, 0.0034], ["F", "4e", 0.326, 0.64, 0.3606], ["F", "4e", 0.3474, 0.2001, 0.3376], ["F", "4e", 0.3876, 0.6049, 0.8086]], "relaxed_in": "r²SCAN+U (U = 2.3 eV on Co)", "starting_structure": "a calculated one from the Alexandria database"}, "values": {"magnetic_order": "antiferromagnetic", "kind_of_order_is_decided_in_this_method": true, "net_moment_μB_per_formula_unit": 0.0, "site_moments_μB": {"Co": [3.11, -3.11], "F1": [0.08, -0.08], "F2": [0.1, -0.1], "F3": [0.13, -0.13], "F5": [0.15, -0.15]}, "list_of_orders": [{"order": "the ground state's order (spins opposed in all of the Co–Co pairs at 3.78 Å, all at 5.39 Å, none at 5.48 Å and all at 5.51 Å)", "energy_meV_per_magnetic_atom": -33}, {"order": "spins opposed in all of the Co–Co pairs at 3.78 Å, none at 5.39 Å, all at 5.48 Å and none at 5.51 Å", "energy_meV_per_magnetic_atom": -32}, {"order": "spins opposed in all of the Co–Co pairs at 3.78 Å, all at 5.39 Å, all at 5.48 Å and 1/3 at 5.51 Å", "energy_meV_per_magnetic_atom": -32}, {"order": "spins opposed in all of the Co–Co pairs at 3.78 Å, none at 5.39 Å, none at 5.48 Å and 2/3 at 5.51 Å", "energy_meV_per_magnetic_atom": -32}, {"order": "parallel spins", "energy_meV_per_magnetic_atom": 0}]}, "ground_state": {"method": "r²SCAN+U", "program": "dft", "energy_above_hull_meV_per_atom": 14}, "notes_on_the_results": {"notes": ["By their coarse meshes of k-points, the list's energies can be several meV off.", "The crystal lies 14 meV per atom above another structure of this formula, one from OQMD in space group C2/c.", "Spins are opposed in all of the Co–Co pairs at 3.79 Å and in all at 5.39 Å. The spins form alternating (1 0 −1) layers, 2.5 Å apart. The pairs that F bridges at over 140° are Co–F–Co at 3.79 Å (148°), all opposed.", "This is the lowest state found from 15 collinear starts. The list's distances and energies, per Co, are from rougher runs with fewer k-points, on the structure relaxed from parallel spins. With the two compared states relaxed and with the full k-points, this state lies 35 meV per Co below parallel spins. The list leaves out further states, from −16.8 up.", "The electrons with a U may settle in several states, and this is the lowest that a search found in this cell."]}}